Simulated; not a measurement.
{"formula": "Ni9Rh2Cu", "space_group": "P4/mmm", "property": "electric field gradients and quadrupole couplings", "method": {"name": "r²SCAN", "program": "our DFT code", "known_error": "In our tests on 74 crystals, none a known magnet or with a U, 83 quadrupole couplings lay typically 10% from the measured ones, but small ones can be far off, and in four salts with nearly degenerate d orbitals Fe's Mössbauer splittings were mostly 1.6 to 3 times too large."}, "notes": ["The gradients are for atoms at rest. Vzz is the tensor's principal value of largest size. A coupling is the size of eQVzz/h, for the isotope's tabulated quadrupole moment Q (Stone, IAEA, INDC(NDS)-0833, 2021). A site's number counts its element's sites in the structure's order.", "The gradient at Ni1, Ni2, Ni3 and Ni4 is less sure than the known error says. In our repeats of gradients over 0.3 × 10²¹ V/m² that passed our other checks, our DFT code's and VASP's sizes differed by over a quarter at 17 of 48 sites of Ni and 12 of 44 of Ir, against 4% of all others.", "The gradients are those of the magnetic state, whose order, uneven filling of the orbitals or slight distortion can give a site a gradient or an asymmetry that the structure's symmetry forbids. Where it makes a site's atoms differ, the largest is given. An NQR line leaves out the hyperfine field of that order, which would split it.", "The remaining notes are on the crystal's structure and ground state.", "r²SCAN can give a metal moments that are too large, or that the real one lacks, and can choose the wrong order."], "caution": "Some of these results are doubtful; see the notes after them.", "structure": {"cell": {"a": 3.565, "c": 10.635}, "sites": [["Ni", "1a", 0, 0, 0], ["Ni", "2e", 0, 0.5, 0.5], ["Ni", "2g", 0, 0, 0.3326], ["Ni", "4i", 0, 0.5, 0.1617], ["Rh", "2h", 0.5, 0.5, 0.3279], ["Cu", "1c", 0.5, 0.5, 0]], "relaxed_in": "r²SCAN", "starting_structure": "a calculated one from the Alexandria database"}, "values": {"sites": {"Ni1": {"Vzz_1e21_V_per_m2": 2.59, "asymmetry": 0.0, "isotope": "61Ni", "quadrupole_coupling_size_MHz": 10.1, "highest_NQR_line_MHz": 5.06}, "Ni2": {"Vzz_1e21_V_per_m2": 2.98, "asymmetry": 0.44, "isotope": "61Ni", "quadrupole_coupling_size_MHz": 11.7, "highest_NQR_line_MHz": 6.02}, "Ni3": {"Vzz_1e21_V_per_m2": 1.83, "asymmetry": 0.0, "isotope": "61Ni", "quadrupole_coupling_size_MHz": 7.19, "highest_NQR_line_MHz": 3.59}, "Ni4": {"Vzz_1e21_V_per_m2": 0.84, "asymmetry": 0.47, "isotope": "61Ni", "quadrupole_coupling_size_MHz": 3.28, "highest_NQR_line_MHz": 1.7}, "Rh": {"Vzz_1e21_V_per_m2": -0.66, "asymmetry": 0.0}, "Cu": {"Vzz_1e21_V_per_m2": 1.38, "asymmetry": 0.0, "Vzz_axis": "along c", "isotope": "63Cu", "quadrupole_coupling_size_MHz": 7.35, "highest_NQR_line_MHz": 3.67}}}, "ground_state": {"method": "r²SCAN", "program": "our DFT code", "energy_above_hull_meV_per_atom": 21, "magnetic_order": "ferromagnetic"}, "notes_on_the_results": {"notes": ["By Löwdin's projections, Cu's d orbitals hold 9.75 electrons, and dxy + dx²−y² − (dxz + dyz)/2 − dz² is +0.02, with z along the axis of Vzz. These counts move charge from anions to cations, so they compare only between sites with like neighbours, and to about 0.03 electron. A positive imbalance makes Vzz more positive, but uneven p orbitals, which aren't counted, often outweigh it.", "At Ni1, Ni2, Ni3, Ni4 and Rh, a coarser mesh of k-points may change the gradient by up to a quarter, or by 0.04 × 10²¹ V/m² where it is small.", "The remaining notes are on the crystal's structure and ground state.", "The ground state leaves out spin–orbit coupling, which is strong on Rh, and can change or remove the moments, and with them the order and any gap."]}, "run_times": {"this_property": ["Our DFT code, r²SCAN single point with electric field gradients, 2 runs (12 atoms, spin-polarised): 46 s (726 k-points) and 84 s (1,296 k-points) on 16 vCPUs.", "Our DFT code, r²SCAN single point (12 atoms, 784 k-points, spin-polarised): 82 s on 16 vCPUs (Intel Xeon).", "Together these used 57 vCPU-minutes."]}}